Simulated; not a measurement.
{"formula": "Ba3ThSe5S2", "space_group": "Imm2", "property": "point defect", "of": {"defect": "Th vacancy"}, "method": {"name": "DD-RSH-CAM supercell at one k-point, with the atoms held where r²SCAN+rVV10 left them after a search in PBEsol, and corrected for its size", "program": "VASP 6.6.1, with our DFT code for the band gap and the permittivities, and pydefect 0.10.1 for the correction"}, "notes": ["Charges from +4 to −4 were calculated, in a supercell of 55 atoms whose images lie 11.7 Å apart. There, at one mean-value k-point, away from Γ, VASP relaxed 28 defect structures with PBEsol, and then, with r²SCAN+rVV10, the best at each charge that the defect held. A relaxation stops, often at its first step in the second functional, once it is predicted to gain under 4 meV more in the first or 8 meV in the second, and that gain is counted. One that runs out of steps may have up to 50 meV left. The size correction (after Kumagai and Oba) uses a static permittivity of 10.3 to 13.3 by axis.", "Only the nearest neighbours are listed, so longer bonds may be left out.", "The remaining notes are on the crystal's structure and ground state.", "The gap in r²SCAN+rVV10 is typically 20 to 30% too narrow, by our tests."], "caution": "Some of these results are doubtful; see the notes after them.", "values": {"host_band_gap_eV": 2.95, "stable_charges": null, "transition_levels": [{"charges": "+4/+3", "above_valence_band_eV": 0.41, "below_conduction_band_eV": 2.55}, {"charges": "+3/+1", "above_valence_band_eV": null, "below_conduction_band_eV": null}, {"charges": "+1/0", "above_valence_band_eV": 0.94, "below_conduction_band_eV": 2.01}, {"charges": "0/-2", "above_valence_band_eV": 1.45, "below_conduction_band_eV": 1.5}, {"charges": "-2/-4", "above_valence_band_eV": 2.05, "below_conduction_band_eV": 0.9}]}, "structure": {"cell": {"a": 5.818, "b": 12.45, "c": 9.342}, "sites": [["Ba", "2a", 0, 0, 0], ["Ba", "4d", 0, 0.2625, 0.2986], ["Th", "2b", 0, 0.5, 0.92], ["Se", "2a", 0, 0, 0.3603], ["Se", "4d", 0, 0.2652, 0.9537], ["Se", "4d", 0, 0.4046, 0.6177], ["S", "4c", 0.3196, 0, 0.7088]], "relaxed_in": "r²SCAN+rVV10", "starting_structure": "a calculated one, made by putting other elements into a structure from the Materials Project or the Crystallography Open Database and relaxing it with the learned potential PET-OMat"}, "ground_state": {"method": "r²SCAN+rVV10", "program": "our DFT code", "energy_above_hull_meV_per_atom": 33, "magnetic_order": "none"}, "notes_on_the_results": {"notes": ["VASP then ran DD-RSH-CAM on nine of the defect's structures and on the perfect cell, with the atoms held. Those are the states that were stable in r²SCAN or might become so, and the hybrid hasn't tested any other charge. The valence-band top is the perfect cell's highest level, moved by r²SCAN's step from its k-point to the true top, and the gap of 3.0 eV is DD-RSH-CAM's by our DFT code. These values leave out spin–orbit coupling, which narrows the ground state's gap by 0.05 eV. DD-RSH-CAM's share of exact exchange falls from 100% at short range to 18% at long range, which is the inverse of the crystal's electronic permittivity, and is half way between at 0.4 Å. Where a band edge is made of f levels, DD-RSH-CAM's gap can be far too wide. In our tests of CeO₂ and ThO₂, whose f shells are empty, it is 5.0 and 7.3 eV, where HSE06 gives 3.6 and 6.1.", "At a charge of +2 it was run only without spin, between two states that have spin. So a lower state there may have been missed, and the level that skips it isn't settled.", "As the Fermi level rises through the gap, the defect's charge seems to go from +4 to +3, then +1, then 0, then −2, then −4. (+4/+3) lies 0.41 eV above the valence-band top and 2.55 eV below the conduction-band bottom. (+3/+1) isn't settled, and came out 0.57 eV above the valence-band top and 2.39 eV below the conduction-band bottom. It takes more than one electron at once, but there the charge +2 lies 0.01 eV higher, so near that a negative U isn't shown. (+1/0) lies 0.94 eV above the valence-band top and 2.01 eV below the conduction-band bottom. (0/−2) lies 1.45 eV above the valence-band top and 1.50 eV below the conduction-band bottom. It takes more than one electron at once, but there the charge −1 lies 0.01 eV higher, so near that a negative U isn't shown. (−2/−4) lies 2.05 eV above the valence-band top and 0.90 eV below the conduction-band bottom. It takes more than one electron at once (negative U), and there the charge −3 lies 0.12 eV higher.", "Counting from the valence-band top, the study from r²SCAN+rVV10's energies, in HSE06's gap of 2.5 eV, has (+2/+1) at 0.34 eV; (+1/0) at 0.71 eV; (0/−1) at 0.93 eV; (−1/−2) at 1.20 eV; (−2/−3) at 1.65 eV; (−3/−4) at 1.74 eV. That puts (+2/+1) 2.14 eV, (+1/0) 1.77 eV, (0/−1) 1.56 eV, (−1/−2) 1.28 eV, (−2/−3) 0.84 eV and (−3/−4) 0.74 eV below HSE06's conduction-band bottom.", "At a charge of 0, one Se atom nearby moves 1.8 Å towards the site, and then has 3 Se at 2.46 to 2.84 Å, and 5 atoms have between them formed 1 S–Se bond of 2.28 Å and 2 Se–Se bonds of 2.46 to 2.84 Å. At a charge of +1, with one unpaired electron and 58% of the atoms' spin on one Se and one S, one Se atom nearby moves 1.9 Å towards the site, and then has 3 Se at 2.42 to 2.82 Å, and 5 atoms have between them formed 1 S–Se bond of 2.24 Å and 2 Se–Se bonds of 2.42 to 2.82 Å. At a charge of −2, its 2 nearest S (at first 2.89 Å away) move about 0.15 Å outwards, and its 6 nearest Se (at first 2.94 to 3.06 Å away) move by up to 0.3 Å outwards and 0.4 Å inwards, and two Se have formed a bond of 2.41 Å. At a charge of +3, with one unpaired electron and 63% of the atoms' spin on two Se, one S atom nearby moves 2.4 Å, and then has 1 S at 2.03 Å and 1 Se at 2.19 Å, while one other S atom moves 2.0 Å, and 7 atoms have between them formed 2 S–Se bonds of 2.19 to 2.26 Å and 2 Se–Se bonds of 2.43 to 2.75 Å. At a charge of −4, its 2 nearest S (at first 2.89 Å away) move about 0.2 Å outwards, and its 6 nearest Se (at first 2.94 to 3.06 Å away) move about 0.15 Å outwards.", "At a charge of +4, DD-RSH-CAM leaves a force of 1.0 eV/Å, net of any in the perfect cell, on an atom, so that state might gain up to some tenths of an eV by relaxing.", "The study in r²SCAN has these doubts, which the hybrid hasn't tested. Two or more of the vacancy's holes can bond the anions around it in many ways, and the search began from few of those. In our tests on cations' vacancies a wider one lowered some states by over 1 eV, and changed the stable charges of 25 of 38, mostly by adding a positive one low in the gap. So at the charges that hold that many holes the energy may be too high, and a stable charge or a level may be missing or wrong.", "In the study in r²SCAN, the last electron at a charge of −4 is bound hardly more deeply, if at all, than one that traps itself in the perfect crystal, which gains 0.76 eV with its self-interaction avoided. So it may belong or pass to the host, and that charge may not be stable."], "on_the_method": {"known_error": "This sort of defect wasn't checked systematically, but donors' levels deeper than 0.1 eV were 0.4 eV from measured ones on average, and anion vacancies' 0.2 eV."}}, "run_times": {"this_property": ["Our DFT code, r²SCAN DFPT permittivity and Born charges with their ground state (11 atoms, 45 k-points, further k-points of its own for the field's response): 27 s on 16 vCPUs (AMD EPYC).", "Our DFT code, RPA@r²SCAN dielectric matrix at one q-point with its ground state (11 atoms, 3 k-points, 1,411 empty bands, 150 eV screening cutoff): 68 s on 16 vCPUs (Intel Xeon).", "Our DFT code, DD-RSH-CAM single point (11 atoms, 32 k-points): 2.1 min on 16 vCPUs (Intel Xeon).", "Our DFT code, DD-RSH-CAM's screened stand-in single point with band energies (11 atoms, 32 k-points, bands at 2 k-points): 3.1 min on 16 vCPUs (Intel Xeon).", "Our DFT code, r²SCAN single point, 2 runs (11 atoms): 14 s (32 k-points) and 29 s (135 k-points) on 4 vCPUs (Intel Xeon).", "Our DFT code, r²SCAN single point with band energies, 4 runs (11 atoms): from 14 s (32 k-points, bands at 17 k-points) to 38 s (32 k-points, bands at 57 k-points) on 4 vCPUs, summing to 93 s.", "Our DFT code, HSE06 single point with band energies (11 atoms, 32 k-points, bands at 2 k-points): 1.9 min on 16 vCPUs (Intel Xeon).", "Our DFT code, r²SCAN DFPT Γ-point phonons, permittivity and Born charges with their ground state (11 atoms, 45 k-points, further k-points of its own for the field's response): 35 s on 16 vCPUs (AMD EPYC).", "pydefect, finite-size charge corrections, 41 runs: 1 to 3 s each on 4 vCPUs, summing to 80 s.", "Its runs, timed or not, include those on the perfect crystal, and the semilocal search for the defect's structures."]}}